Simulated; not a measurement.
{"property": "hyperfine couplings of a paramagnetic defect, as ESR and ENDOR would see them", "host": "α-Al₂O₃", "formula": "Al2O3", "defect": "Ca on a site of Al next to a vacancy of O", "symbol": "Ca_Al–v_O", "charge": 2, "spin_S": "1/2", "method": "Every coupling is calculated by DFT, and not measured, in the plane-wave PAW program VASP 6.6.1 (a patched build), with the tensors as in Szász, Hornos, Marsman and Gali (Phys. Rev. B 88, 075202). Each is under its method's name: the screened hybrid HSE06; DD-PBE0, an unscreened hybrid with a share of 1/ε∞ = 0.322 of exact exchange (with ε∞ from r²SCAN in our DFT code); the meta-GGA r²SCAN; or the GGA PBEsol. With less exact exchange a trapped carrier tends to spread further. The cell has 190 sites, on r²SCAN's lattice from our DFT code, with the Γ point alone, a cutoff of 400 eV and the PAW files Al_GW, Ca_sv_GW and O. The starting structure and the spin came from an earlier search over sites, shapes and spins, in r²SCAN and HSE06 in our DFT code. HSE06 relaxed it at that spin, aiming at forces under 0.05 eV/Å. Each method was then made self-consistent at that one structure and spin, from HSE06's orbitals. The contact term includes VASP's perturbative term for the core's polarisation at O, which VASP finds with a GGA's potential in every method. It leaves out the frozen core's polarisation at Al and Ca. The calculation is scalar-relativistic, with no spin–orbit coupling, and so has no g shift and no orbital term. It has no vibrations either. Nuclear spins, moments and abundances are from EasySpin's table, after Stone (IAEA INDC(NDS)-0658 and 0650).", "lab_check": "For nuclei other than transition-metal guests' own, the method passed its check against 73 measured couplings of 45 centres: HSE06's median error in a coupling's size was 7%, with 65 within 30%. DD-PBE0's was 7%, r²SCAN's 10% and PBEsol's 19%. HSE06's median error in 16 measured quadrupole couplings' sizes was 8%, and 58 of 71 centres had the point group of their source's model. Signs weren't checked, and many of the measured values were read from abstracts or from others' tables. Another 8 measured centres have no finished calculation.", "known_error": "In tests in HSE06 on a few centres, the largest coupling of the atom with the most spin changed by up to 7% in a cell twice as large (5 centres, in SiC, AlN, Si₃N₄ and HfO₂), by up to 3% with a higher cutoff and finer grids (9 centres), and by under 1% when relaxed further (10). In the first two of those tests, weaker couplings changed by up to 11% and 6%. All of those were at the Γ point. For five more centres in smaller cells of InGaZnO₄, In₂O₃ and ZnO, three of them at a mean-value point, the higher cutoff and finer grids changed none by over 4%. In narrower gaps the spin reaches further, and the errors are larger: for Se⁺ in Si, in PBEsol, 512 sites on a mesh changed the nearest Si's coupling by about 20%, and a weaker one by over a factor of two. Each PAW file was tested on a few small radicals or free ions, against all-electron X2C in PySCF in the same functional, with the coupling's operator by our own code. Each isotope below has VASP's error in a for the worst test with s-like spin, and for the worst with pure p or d spin, whose a comes from polarisation alone, where there was such a test. Those errors are percentages of the all-electron HSE06 value, and a positive one lies on the side away from zero. With p or d spin, much of r²SCAN's and PBEsol's difference from HSE06 in a is this error in the core's treatment, so b and the atoms' spins compare the functionals more fairly. The field gradients weren't tested in that way. Quadrupole couplings of B, Zn, Ga, Ge and In may be somewhat off. Searching 61 defects again, with three times the random moves, found a lower state at 7 of their 183 stable charges (4%).", "definitions": "Couplings are for H = S·A·I, with the state's whole spin S, and include the sign of the isotope's magnetic moment. The isotropic part a is the contact term. The axial part b is half of the dipolar principal value of largest size, so an axial tensor has a + 2b along its axis and a − b across it. At g = 2, 28.0 MHz splits a line by 1 mT. Vzz is the electric field gradient's principal value of largest size, and η is |Vxx − Vyy|/|Vzz|. In the methods other than HSE06, b and Vzz are from the principal values whose axes lie nearest to HSE06's. An atom's spin is the net spin, in electrons, of all the space that is nearer to it than to any other atom, so a vacancy's is shared among its neighbours. The parts by angular momentum are those within its PAW sphere, which misses much of a diffuse orbital and can take in some of a neighbour's. Places are in Å from the defect's middle. They and the axes are in the Cartesian frame of the primitive cell below. A small v is a vacancy.", "notes": ["The quadrupole coupling of Al may be somewhat too small, through its PAW file."], "structure_in_HSE06": {"in_words": "One Ca lies 0.63 Å from a 6-fold site of Al, with 8 O at 2.10 to 2.79 Å. A 4-fold site of O is empty, 1.32 Å from the Ca.", "atoms_as_element_x_y_z_spin": ["Ca -0.36 0.53 -0.16 0.00", "O -2.42 0.76 0.15 0.02", "O 0.22 2.52 0.19 0.01", "Al 1.97 -0.56 1.60 0.00", "Al -0.74 -2.16 1.18 0.00", "Al 2.00 -0.53 -1.37 0.00", "O -1.33 -0.43 -2.05 0.02", "O 0.96 0.79 -2.06 0.00", "O 2.41 0.67 0.13 0.00", "O 2.46 -1.73 0.17 0.00", "O 1.00 0.87 2.17 0.00", "O 0.86 -1.90 2.27 0.00", "O -1.32 2.24 -2.14 0.79"]}, "spin_on_all_atoms_by_element": {"HSE06": {"Al": -0.02, "Ca": 0.0, "O": 1.02}, "DD-PBE0": {"Al": -0.02, "Ca": 0.0, "O": 1.02}, "r²SCAN": {"Al": -0.02, "Ca": 0.0, "O": 1.02}, "PBEsol": {"Al": -0.01, "Ca": 0.0, "O": 1.01}}, "isotopes": {"⁴³Ca": {"I": "7/2", "γ/2π_MHz/T": -2.869, "Q_barn": -0.0408, "natural_abundance_percent": 0.135, "tests_on_radicals": {"with s-like spin": {"all_electron_a_in_HSE06_MHz": -299, "VASP's_error_percent": {"HSE06": 2, "r²SCAN": 3, "PBEsol": 3}}, "VASP's_error_in_b_in_HSE06_percent": -3}}, "¹⁷O": {"I": "5/2", "γ/2π_MHz/T": -5.774, "Q_barn": -0.0256, "natural_abundance_percent": 0.038, "tests_on_radicals": {"with s-like spin": {"all_electron_a_in_HSE06_MHz": -275, "VASP's_error_percent": {"HSE06": 3, "r²SCAN": 15, "PBEsol": 6}}, "with pure p spin": {"all_electron_a_in_HSE06_MHz": -58.8, "VASP's_error_percent": {"HSE06": 5, "r²SCAN": 69, "PBEsol": 19}}, "VASP's_error_in_b_in_HSE06_percent": 2}}, "²⁷Al": {"I": "5/2", "γ/2π_MHz/T": 11.103, "Q_barn": 0.1466, "natural_abundance_percent": 100.0, "tests_on_radicals": {"with s-like spin": {"all_electron_a_in_HSE06_MHz": 640, "VASP's_error_percent": {"HSE06": -1, "r²SCAN": -5, "PBEsol": 0}}, "with pure p spin": {"all_electron_a_in_HSE06_MHz": -118, "VASP's_error_percent": {"HSE06": 4, "r²SCAN": 11, "PBEsol": -4}}, "VASP's_error_in_b_in_HSE06_percent": 0}}}, "about_the_shells": "No symmetry was imposed on the runs. The approximate point group has those of the crystal's operations that keep the nearby atoms within 0.07 Å (0.2 Å in a flexible network, if its bonds match), and the main spins and their couplings within 15%, in HSE06 or on a mesh if one was run. Spins and tensors are averaged over it, since the supercell and its k-point often have less symmetry than the defect. Where they split like nuclei by more than that, the group found is too low. A shell is the nuclei of one element that lie about as far from the defect's middle and whose principal values match within about 5% of the largest, by symmetry or by chance. Its values are their mean, and its place, neighbours and axis are those of one of them. Only the defect's own atoms, those with the most spin and the most strongly coupled are given, and none that lies nearly as close to the defect's image in the next cell. The values are for one frozen structure, whose spin can be gathered on fewer atoms than ESR finds. A real centre that hops or tunnels between like distortions shows their average, and one on another of the host's sites may differ.", "approximate_point_group": "C1", "shells": [{"nucleus": "⁴³Ca", "count": 1, "role": "the defect's own", "place_Å": "-0.36 0.53 -0.16", "from_the_nearest_atom_with_the_most_spin_Å": 2.78, "neighbours": "8 O at 2.10 to 2.79 Å", "spin_on_each_atom": {"HSE06": 0.0, "DD-PBE0": 0.0, "r²SCAN": -0.001, "PBEsol": 0.0}, "spin_in_its_sphere_in_HSE06": {"s": -0.001, "d": -0.001}, "isotropic_a_MHz": {"HSE06": 2.33, "DD-PBE0": 2.3, "r²SCAN": 2.42, "PBEsol": 1.64}, "axial_b_MHz": {"HSE06": -0.23, "DD-PBE0": -0.26, "r²SCAN": -0.19, "PBEsol": -0.15}, "principal_values_in_HSE06_MHz": [2.57, 2.56, 1.86], "axis_of_b_in_HSE06": "0.30 -0.55 0.78", "quadrupole_coupling_eQVzz/h_MHz": {"HSE06": -7.18, "DD-PBE0": -7.28, "r²SCAN": -7.05, "PBEsol": -6.7}, "η_in_HSE06": 0.46}, {"nucleus": "¹⁷O", "count": 1, "role": "the one with the most spin in HSE06", "place_Å": "-1.32 2.24 -2.14", "neighbours": "3 Al at 1.89 to 2.02 Å and 1 Ca at 2.78 Å", "spin_on_each_atom": {"HSE06": 0.787, "DD-PBE0": 0.832, "r²SCAN": 0.683, "PBEsol": 0.553}, "spin_in_its_sphere_in_HSE06": {"s": 0.012, "p": 0.641}, "isotropic_a_MHz": {"HSE06": -51.5, "DD-PBE0": -57.8, "r²SCAN": -88.9, "PBEsol": -25.6}, "core's_part_of_a_in_HSE06_MHz": 102, "axial_b_MHz": {"HSE06": -121, "DD-PBE0": -127, "r²SCAN": -106, "PBEsol": -84.2}, "principal_values_in_HSE06_MHz": [-293, 69.5, 69.3], "axis_of_b_in_HSE06": "-0.17 -0.58 0.80", "quadrupole_coupling_eQVzz/h_MHz": {"HSE06": -13.1, "DD-PBE0": -14.0, "r²SCAN": -11.0, "PBEsol": -8.1}, "η_in_HSE06": 0.18}, {"nucleus": "¹⁷O", "count": 1, "place_Å": "-2.21 3.47 -4.15", "from_the_nearest_atom_with_the_most_spin_Å": 2.52, "neighbours": "4 Al at 1.87 to 2.01 Å", "spin_on_each_atom": {"HSE06": 0.101, "DD-PBE0": 0.084, "r²SCAN": 0.123, "PBEsol": 0.134}, "spin_in_its_sphere_in_HSE06": {"s": 0.003, "p": 0.091}, "isotropic_a_MHz": {"HSE06": -14.2, "DD-PBE0": -15.1, "r²SCAN": -19.1, "PBEsol": -8.77}, "core's_part_of_a_in_HSE06_MHz": 14.8, "axial_b_MHz": {"HSE06": -18.0, "DD-PBE0": -15.3, "r²SCAN": -21.2, "PBEsol": -21.7}, "principal_values_in_HSE06_MHz": [-50.2, 3.79, 3.72], "axis_of_b_in_HSE06": "0.43 -0.46 0.78", "quadrupole_coupling_eQVzz/h_MHz": {"HSE06": -1.07, "DD-PBE0": -1.17, "r²SCAN": -0.98, "PBEsol": -1.03}, "η_in_HSE06": 0.81}, {"nucleus": "²⁷Al", "count": 1, "place_Å": "-3.05 2.23 -2.91", "from_the_nearest_atom_with_the_most_spin_Å": 1.89, "neighbours": "6 O at 1.83 to 1.97 Å", "spin_on_each_atom": {"HSE06": -0.008, "DD-PBE0": -0.008, "r²SCAN": -0.007, "PBEsol": -0.004}, "spin_in_its_sphere_in_HSE06": {"s": -0.003, "p": -0.005, "d": -0.001}, "isotropic_a_MHz": {"HSE06": -22.5, "DD-PBE0": -22.8, "r²SCAN": -20.8, "PBEsol": -17.4}, "axial_b_MHz": {"HSE06": 1.06, "DD-PBE0": 1.14, "r²SCAN": 0.76, "PBEsol": 0.55}, "principal_values_in_HSE06_MHz": [-23.9, -23.2, -20.4], "axis_of_b_in_HSE06": "0.89 -0.07 0.44", "quadrupole_coupling_eQVzz/h_MHz": {"HSE06": -2.24, "DD-PBE0": -2.38, "r²SCAN": -1.95, "PBEsol": -1.95}, "η_in_HSE06": 0.34}, {"nucleus": "²⁷Al", "count": 1, "place_Å": "-0.52 3.66 -1.09", "from_the_nearest_atom_with_the_most_spin_Å": 1.94, "neighbours": "6 O at 1.85 to 1.95 Å", "spin_on_each_atom": {"HSE06": -0.005, "DD-PBE0": -0.005, "r²SCAN": -0.006, "PBEsol": -0.004}, "spin_in_its_sphere_in_HSE06": {"s": -0.002, "p": -0.004, "d": -0.001}, "isotropic_a_MHz": {"HSE06": -16.2, "DD-PBE0": -16.5, "r²SCAN": -15.5, "PBEsol": -12.9}, "axial_b_MHz": {"HSE06": 1.06, "DD-PBE0": 1.11, "r²SCAN": 0.79, "PBEsol": 0.64}, "principal_values_in_HSE06_MHz": [-17.3, -17.1, -14.0], "axis_of_b_in_HSE06": "0.42 0.73 0.55", "quadrupole_coupling_eQVzz/h_MHz": {"HSE06": 5.17, "DD-PBE0": 5.43, "r²SCAN": 4.42, "PBEsol": 3.8}, "η_in_HSE06": 0.64}, {"nucleus": "²⁷Al", "count": 1, "place_Å": "-0.55 0.78 -3.30", "from_the_nearest_atom_with_the_most_spin_Å": 2.02, "neighbours": "6 O at 1.84 to 2.02 Å", "spin_on_each_atom": {"HSE06": -0.006, "DD-PBE0": -0.006, "r²SCAN": -0.005, "PBEsol": -0.004}, "spin_in_its_sphere_in_HSE06": {"s": -0.001, "p": -0.003, "d": -0.002}, "isotropic_a_MHz": {"HSE06": -11.8, "DD-PBE0": -11.8, "r²SCAN": -11.2, "PBEsol": -10.2}, "axial_b_MHz": {"HSE06": 0.96, "DD-PBE0": 1.04, "r²SCAN": 0.71, "PBEsol": 0.5}, "principal_values_in_HSE06_MHz": [-12.9, -12.7, -9.9], "axis_of_b_in_HSE06": "-0.44 0.68 0.58", "quadrupole_coupling_eQVzz/h_MHz": {"HSE06": 3.16, "DD-PBE0": 3.31, "r²SCAN": 2.71, "PBEsol": 2.51}, "η_in_HSE06": 0.86}, {"nucleus": "¹⁷O", "count": 1, "place_Å": "-1.33 -0.43 -2.05", "from_the_nearest_atom_with_the_most_spin_Å": 2.67, "neighbours": "3 Al at 1.84 to 1.91 Å and 1 Ca at 2.33 Å", "spin_on_each_atom": {"HSE06": 0.023, "DD-PBE0": 0.019, "r²SCAN": 0.031, "PBEsol": 0.039}, "spin_in_its_sphere_in_HSE06": {"s": 0.001, "p": 0.021}, "isotropic_a_MHz": {"HSE06": -3.68, "DD-PBE0": -3.99, "r²SCAN": -5.02, "PBEsol": -2.39}, "core's_part_of_a_in_HSE06_MHz": 3.4, "axial_b_MHz": {"HSE06": -4.45, "DD-PBE0": -3.91, "r²SCAN": -5.72, "PBEsol": -6.54}, "principal_values_in_HSE06_MHz": [-12.6, 0.8, 0.74], "axis_of_b_in_HSE06": "0.01 1.00 -0.07", "quadrupole_coupling_eQVzz/h_MHz": {"HSE06": 2.86, "DD-PBE0": 2.85, "r²SCAN": 2.8, "PBEsol": 2.76}, "η_in_HSE06": 0.32}, {"nucleus": "¹⁷O", "count": 1, "place_Å": "0.34 2.20 -4.14", "from_the_nearest_atom_with_the_most_spin_Å": 2.61, "neighbours": "4 Al at 1.86 to 2.00 Å", "spin_on_each_atom": {"HSE06": 0.026, "DD-PBE0": 0.023, "r²SCAN": 0.033, "PBEsol": 0.037}, "spin_in_its_sphere_in_HSE06": {"s": 0.001, "p": 0.024}, "isotropic_a_MHz": {"HSE06": -2.19, "DD-PBE0": -2.78, "r²SCAN": -3.31, "PBEsol": -0.71}, "core's_part_of_a_in_HSE06_MHz": 3.94, "axial_b_MHz": {"HSE06": -5.13, "DD-PBE0": -4.65, "r²SCAN": -6.11, "PBEsol": -6.41}, "principal_values_in_HSE06_MHz": [-12.5, 2.96, 2.92], "axis_of_b_in_HSE06": "-0.57 0.13 0.81", "quadrupole_coupling_eQVzz/h_MHz": {"HSE06": 2.36, "DD-PBE0": 2.37, "r²SCAN": 2.21, "PBEsol": 2.15}, "η_in_HSE06": 0.61}], "agreement_between_methods": {"about": "Each is against HSE06. The overlap is 1 − Σ|s − s′|/Σ(|s| + |s′|) over all atoms, and is 1 where their spins are the same. The counts and the mean are over the shells above that have a principal value of 5 MHz or more in HSE06, and the mean is of the changes' sizes, in the principal value whose axis lies nearest to that of HSE06's largest.", "DD-PBE0": {"overlap_of_the_atoms'_spins": 0.96, "shells_with_the_same_sign_of_a": "7 of 7", "same_strongest_shell": true, "mean_change_in_the_largest_principal_value_percent": 4}, "r²SCAN": {"overlap_of_the_atoms'_spins": 0.9, "shells_with_the_same_sign_of_a": "7 of 7", "same_strongest_shell": true, "mean_change_in_the_largest_principal_value_percent": 15}, "PBEsol": {"overlap_of_the_atoms'_spins": 0.77, "shells_with_the_same_sign_of_a": "7 of 7", "same_strongest_shell": true, "mean_change_in_the_largest_principal_value_percent": 19}}, "host_crystal": {"space_group": "R-3c", "primitive_cell_Å": ["-4.7596 0.0000 0.0000", "2.3798 -4.1219 0.0000", "-2.3798 1.3740 4.3321"], "supercell_matrix": [[-2, -3, -1], [0, 2, -1], [3, 0, -1]], "nearest_image_Å": 12.7}, "run_times": ["a rough start in PBEsol or PBEsol+U, an HSE06 relaxation, and the couplings in HSE06 and then in the three other methods, in VASP (189 atoms): 3,533 s on 16 vCPUs (AMD EPYC)."]}